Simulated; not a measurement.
{"formula": "Tb3Ag3Ga8", "space_group": "Immm", "property": "Bader charges", "method": {"name": "r²SCAN, with Bader's analysis of the density", "program": "our DFT code", "known_error": "In our tests on ten compounds of lanthanides with 4f in the core, our DFT code's charge on the lanthanide was 0.03 to 0.08 e higher than VASP's, and no other element's differed by more."}, "notes": ["Sites are numbered by element in the order of the structure's list, and are given only where an element's atoms differ by 0.05 e or more.", "A Bader charge is not an oxidation state: in a salt it's usually smaller, and in an alloy it also counts how the atoms share the space.", "Our own script averages the atoms' charges, and gives any maximum of the density on a bond between two like atoms of a non-metal or metalloid to those atoms.", "Electrons between the atoms, as in an electride, count as an atom's unless the density has a maximum there.", "The remaining notes are on the crystal's structure and ground state.", "Tb is calculated as trivalent, with its 4f electrons held in the core, so their moment and levels are left out. Its PAW file is pslibrary's, regenerated with an added f projector that was set by agreement with VASP."], "values": {"mean_charges_e": {"Tb": 1.5, "Ag": -0.43, "Ga": -0.4}, "charges_of_unlike_sites_e": {"Ag1": -0.38, "Ag2": -0.46, "Ga1": -0.33, "Ga2": -0.48}, "mean_basin_volumes_Å3": {"Tb": 17.9, "Ag": 19.6, "Ga": 18.8}}, "structure": {"cell": {"a": 4.284, "b": 9.491, "c": 12.932}, "sites": [["Tb", "2a", 0, 0, 0], ["Tb", "4i", 0, 0, 0.3012], ["Ag", "2d", 0.5, 0, 0.5], ["Ag", "4h", 0, 0.1974, 0.5], ["Ga", "8l", 0, 0.2806, 0.1432], ["Ga", "8l", 0, 0.369, 0.3407]], "relaxed_in": "r²SCAN", "starting_structure": "a calculated one from the Materials Project"}, "ground_state": {"method": "r²SCAN", "program": "our DFT code", "energy_above_hull_meV_per_atom": 0, "magnetic_order_without_4f_moments": "none"}, "run_times": {"this_property": ["Our DFT code, r²SCAN single point with Bader charges (14 atoms, 400 k-points): 19 s on 16 vCPUs (AMD EPYC)."]}}